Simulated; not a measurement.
{"property": "adsorption energy", "adsorbate": "Ru(EtCp)(dmpd)", "adsorbate_name": "(2,4-dimethylpentadienyl)(ethylcyclopentadienyl)ruthenium", "adsorbate_formula": "C14H20Ru", "surface": "TiN(111), with a full layer of O in the places of the next N", "series": ["Adsorption of compounds of Ru on TiN(111), with a full layer of O in the places of the next N, changing the ligands", "Adsorption of Ru(EtCp)(dmpd) on TiN(111), changing how the surface is ended"], "definition": "The energy of the slab with one adsorbate, less those of the relaxed clean slab and the free adsorbate, so that a negative one means binding. It has no zero-point, thermal or spin–orbit term.", "method": "Plane-wave PAW DFT, with a dipole correction and Gaussian smearing of 0.2 eV, extrapolated to none. r²SCAN+rVV10 relaxed the slabs at a cutoff of 570 eV with a shifted 2×2 mesh, and their energies are single points with a shifted 3×3 mesh. rev-vdW-DF2 and vdW-DF2 each relaxed the lowest structure and its references again, with no search of its own (so a looser form may be lower in it) and with the slab scaled to its own lattice, at 510 eV (570 for vdW-DF2). The free adsorbate is in a box, at Γ with 0.01 eV of smearing, relaxed from a conformer that the learned potential OrbMol chose. The DFT code's cutoffs are the middle of a smooth edge, and its single points have its search for lower electronic states. The slab's runs have no spin, and that with the adsorbate was tested for a magnetic state.", "slab": "The slab was cut from the bulk crystal, with 7 atomic layers, of which 4 are Ti. The lowest 3 are held at the bulk's places. A held layer of O covers its back. Its cell has 48 Ti, 36 N and 24 O, and one adsorbate on one side, which is 1.08 per nm².", "search": "The learned potential PET-MAD with D3 and another learned potential proposed poses from 240 starts and 48 further moves. DFT took a few steps in 14 trials, and went on to relax 3. The search was for the whole molecule, and didn't look for its reactions, whose products may lie much lower. A further search with PET-MAD, from 80 more starts, let the molecule's ligands slip on its metal, and DFT's trials include its best whole poses. Starts were put in contact, so a barrier may lie between the gas and a structure here.", "known_errors": "This sort of face wasn't checked against measurements. On others r²SCAN+rVV10 mostly bound small adsorbates too strongly, with mean errors of 23% for atoms, radicals and CO on bare metals, 31% for other molecules there and 41% on bare conducting compounds. Against the RPA on its own structures, on Cu, Ru, Mo and TiN, r²SCAN+rVV10 bound molecules more strongly by 0.42 eV on average (44%, in 38 cases), and atoms and radicals by 0.45 eV (12%, in 17). rev-vdW-DF2 did so by 21% and 13%. In 70 random cases, two searches that were at least as thorough as this one differed by over 0.05 eV in five (by up to 1.2 eV, or about 50%), and in a sixth only one of them found a minimum with the molecule whole. So a lower structure is missed in a few per cent or more. In 25 cases, 1.3 to 2 times the area moved the energy by 0.02 eV on average (1%), and 0.19 at most. On ten metallic faces two more held layers moved CO's and O's energies by 0.06 eV on average (2%), and by 0.13 at most.", "notes": ["The full, ordered layer is an idealised ending."], "adsorption_energy_eV": {"r²SCAN+rVV10": -1.49, "rev-vdW-DF2": -1.25, "vdW-DF2": -1.72}, "agreement": "The 3 functionals agree on the sign. They span 0.47 eV, or 32% of r²SCAN+rVV10's value.", "in_r²SCAN+rVV10": {"geometry": {"about": "A bond here is a distance within 0.4 Å of the sum of two covalent radii, or 0.3 Å with H.", "binding": "Its Ru is bonded to 1 Ti of the surface; 2 of its C are each bonded to 1 Ti of the surface. Within the slab 3 Ti–N bonds opened.", "bonds_to_the_surface": {"adsorbate Ru (which had bonds to 10 C) to surface Ti (which had 3 N and 3 O among its neighbours)": {"ang": [2.78], "bond_index_ICOBI": [0.33]}, "adsorbate C (which had bonds to 1 C, 2 H and 1 Ru) to surface Ti (which had 3 N and 3 O among its neighbours)": {"ang": [2.63, 2.65], "bond_index_ICOBI": [0.16, 0.15]}}, "height_of_its_lowest_C_over_the_outermost_O_ang": 2.65, "its_most_changed_bonds_free_and_adsorbed_ang": {"Ru–C": [[2.155, 2.213], [2.165, 2.216], [2.176, 2.204], [2.208, 2.232]]}, "largest_move_in_the_slab_but_for_H_ang": {"Ti": 1.69}, "shortest_distance_to_its_periodic_images_ang": 2.65}, "parts_of_the_energy_eV": {"straining_the_slab": 1.66, "straining_the_adsorbate": 0.25, "between_its_periodic_images_without_the_slab": -0.08, "joining_the_two_in_those_shapes": -3.32}, "rVV10's_term_within_the_whole_eV": -0.74, "bader_charges_e": {"net_on_the_adsorbate's_atoms": 0.27, "at_its_closest_bonds_before_and_after": {"adsorbate Ru (which had bonds to 10 C)": [0.73, 0.6], "adsorbate C (which had bonds to 1 C, 2 H and 1 Ru)": [-0.11, -0.22], "surface Ti (which had 3 N and 3 O among its neighbours)": [2.09, 2.13]}}, "dipole_of_the_free_adsorbate_debye": 1.55, "work_function_clean_and_covered_eV": [5.64, 2.05], "d_band_centre_of_the_clean_site_from_the_fermi_level_eV": {"Ti": 0.69}, "other_relaxed_structures": [{"binding": "Its Ru is bonded to 1 Ti of the surface. Within the slab 3 Ti–N bonds opened.", "closest_bonds": ["adsorbate Ru (which had bonds to 10 C) to surface Ti (which had 3 N and 3 O among its neighbours), 2.77 Å"], "energy_from_the_same_zero_eV": -1.43}, {"binding": "No atom of it is within bonding distance of the surface, and it has no ordinary hydrogen bond.", "energy_from_the_same_zero_eV": -1.02}], "structure": {"about": "In Å, from the slab's nearest atom, with z along the outward normal.", "cell_ang": [[10.347, 0.0, 0.0], [-5.174, 8.961, 0.0], [0.0, 0.0, 33.0]], "adsorbate": ["Ru 1.25 -1.85 3.38", "C 2.24 -3.17 4.84", "C 3.24 -2.75 3.90", "C 4.54 -2.07 4.22", "C 5.20 -1.40 3.02", "C 2.84 -3.24 2.62", "C 1.61 -3.96 2.77", "C 1.24 -3.92 4.14", "H 2.24 -2.95 5.90", "H 4.39 -1.36 5.04", "H 5.21 -2.84 4.62", "H 4.54 -0.68 2.54", "H 5.47 -2.13 2.25", "H 6.11 -0.88 3.31", "H 3.39 -3.12 1.71", "H 1.08 -4.46 1.97", "H 0.36 -4.37 4.57", "C -0.79 -1.35 2.68", "C -0.67 -1.18 4.10", "C -1.57 -1.96 5.02", "C 0.33 -0.35 4.68", "C 1.46 0.21 4.01", "C 2.57 0.78 4.85", "C 1.57 0.20 2.59", "H -1.46 -2.15 2.37", "H -0.88 -0.47 2.06", "H -1.88 -2.89 4.55", "H -2.47 -1.38 5.22", "H -1.09 -2.18 5.98", "H 0.39 -0.37 5.76", "H 2.64 0.30 5.83", "H 2.40 1.85 5.00", "H 3.53 0.68 4.33", "H 0.75 0.61 2.01", "H 2.54 0.48 2.19"], "nearest_atoms_of_the_slab": ["O 0.00 0.00 0.00", "O 2.58 -4.46 -0.10", "Ti 0.87 -1.47 0.65", "O 2.56 -1.47 0.02", "O 2.58 1.52 -0.09", "O 5.16 -2.97 -0.10", "O 0.01 -2.95 0.05", "O -0.01 -5.96 -0.09", "O -2.60 -1.47 -0.08", "O 5.16 0.02 -0.10", "Ti 3.40 -2.96 -1.15", "Ti 0.88 -4.42 -1.14", "Ti 0.88 1.49 -1.14", "O -0.01 3.01 -0.10", "Ti -1.71 -0.01 -1.13", "Ti 6.04 -1.46 -0.99", "O -2.60 1.52 -0.10", "Ti 3.40 0.03 -1.13", "O -2.60 -4.47 -0.09", "Ti -1.71 -2.92 -1.12", "Ti 3.45 -5.94 -0.98", "N 1.74 0.07 -2.33", "N -0.93 -1.47 -2.33", "N 1.74 -3.01 -2.33"]}}, "as_the_other_functionals_relaxed_it": {"rev-vdW-DF2": {"lattice_longer_by_percent": 0.1, "bond_from_its_Ru_to_Ti_ang": 2.79}, "vdW-DF2": {"lattice_longer_by_percent": 2.5, "binding": "Its Ru is bonded to 1 Ti of the surface. Within the slab 3 Ti–N bonds opened.", "bond_from_its_Ru_to_Ti_ang": 2.85}}, "orbital_levels_from_the_vacuum_eV": {"about": "An empty level within 1.2 eV of the vacuum is left out.", "r²SCAN+rVV10": {"free_adsorbate": {"highest_filled": -4.58}}}, "runs_below": "They are those on the slab with its adsorbate, and any that ran out of memory. The references' had like inputs, and are left out with their warnings. The first steps were stopped after six on purpose, which the DFT code can call a failure.", "run_times": ["run in the DFT code that needed more memory, 2 runs: 68 to 460 s each on 8 vCPUs (AMD EPYC).", "relaxations with a learned potential, and not DFT (143 atoms): 50 s on one shared H100.", "search for poses with the learned potential PET-MAD-S 1.6.0 and D3, 2 runs (143 atoms): 1,764 to 1,832 s each on 16 vCPUs (AMD EPYC).", "r²SCAN+rVV10 first steps from several poses in the DFT code, 4 runs (143 atoms): 1,162 to 2,188 s each on 8 vCPUs (Intel Xeon).", "r²SCAN+rVV10 relaxation, 3 runs (143 atoms): 129 to 213 s each on 8 vCPUs (AMD EPYC).", "r²SCAN+rVV10 single point, 3 runs (143 atoms): 304 to 1,113 s each on 16 vCPUs (AMD EPYC, Intel Xeon).", "rev-vdW-DF2 relaxation (143 atoms): 805 s on 8 vCPUs (AMD EPYC).", "rev-vdW-DF2 single point (143 atoms): 108 s on 16 vCPUs (AMD EPYC).", "vdW-DF2 relaxation (143 atoms): 993 s on 8 vCPUs (AMD EPYC).", "vdW-DF2 single point (143 atoms): 99 s on 16 vCPUs (AMD EPYC)."]}